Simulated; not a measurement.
{"property": "how strain changes a hop's barrier", "host": "crystalline InGaZnO4 with Ga and Zn ordered", "formula": "InGaZnO4", "defect": "an interstitial As", "symbol": "As_i", "method": "Plane-wave PAW DFT, in a supercell of 168 sites with one k-point away from Γ, Gaussian smearing of 0.01 eV and no symmetry, at 0 K and without vibrations, dispersion or spin–orbit coupling. The starts are the lowest form and the highest saddle of the lowest path for long-range travel that a search with elastic bands had found in r²SCAN, without strain and with an older build. r²SCAN relaxed the atoms to 0.005 eV/Å without strain, and to 0.01 at each strain of the series. The saddle, to twice those forces, came from a minimum-mode search that tested its curvature and order once but not its ends, and was mostly followed by relaxations across that mode and our own Newton steps along it. HSE06 and PBEsol each moved the atoms again, without strain. Each method has its own lattice and elastic constants, and its cutoff's middle is 570 eV in r²SCAN, 510 eV in HSE06 and 510 eV in PBEsol. Each relaxed cell was searched for lower electronic states. A strained one starts from the unstrained structure and magnetic order, so another form may come lower under strain. Dipoles come from the stress less the perfect supercell's, averaged over the defect's own symmetry. Charged formation energies have Kumagai and Oba's correction, with r²SCAN's static permittivity and its slope in the strain. Their dipoles take the band edge's own slope, in place of the program's estimated offset. A barrier is a plain difference of energies.", "known_error": "This kind missed its check against measurements. The main methods missed five measured migration volumes, all small, by 93% of their mean size on average. Only one was in a host with a gap, germanium, where r²SCAN has the right sign but over twice the size. No saddle's anisotropy was checked. A migration volume can depend on the supercell's size, mostly in oxides and Ge. In r²SCAN a larger supercell changed 13 of 77 migration volumes by over 10% and 0.5 Å³, with a median of 19% among those. Ten of them were among the 32 in oxides, and two among the five in Ge.", "definitions": "Strain and stress are positive in tension. The conventional cell's a lies along x and its b in the plane of x and y, and tensors are listed as xx, yy, zz, yz, xz and xy. The elastic dipole is minus the formation energy's slope in the strain, with the atoms' chemical potentials fixed. The relaxation volume is that energy's slope in the pressure, where 1 Å³ is 6.24 meV/GPa. It's the crystal's change of volume at a fixed number of sites. An atom's listed neighbours are only its nearest, and may leave out bonds that are over about a tenth longer. A charged defect's values depend on where its electrons go, and have the Fermi level tied to the valence band's top unless they name the conduction band. Where a strain splits either edge, dipoles and slopes take its mean. The barrier is the saddle's energy over the lowest form's, which needn't lie beside it, and leaves out the defect's formation. The migration dipole is the saddle's less the mean over the lowest form's orientations, and a positive migration volume means that pressure raises the barrier. Under biaxial strain the crystal is a film on the named plane with a free face, and under uniaxial stress a bar along the named direction with free sides, both by linear elasticity.", "notes": ["Another form lay within 0.15 eV of the lowest, and could fall below it under strain.", "This charge needn't be the stable one at a given Fermi level.", "The series changes the barrier by more than the margin at which the search met another path's top. No such rival was strained, so at the larger strains this needn't be the barrier to travel.", "Without strain, one such path runs only along one line, or any equivalent one, and the search found none as low that spreads further."], "host_crystal": {"space_group": "P2/m", "a_b_c_Å": {"r²SCAN": [5.758, 3.296, 8.828], "HSE06": [5.751, 3.292, 8.862], "PBEsol": [5.761, 3.3, 8.824]}, "β_in_r²SCAN_degrees": 103.1, "volume_per_atom_Å3": {"r²SCAN": 11.65, "HSE06": 11.67, "PBEsol": 11.67}, "bulk_modulus_GPa": {"r²SCAN": 176, "HSE06": 171, "PBEsol": 168}, "elastic_constants_in_r²SCAN_GPa": {"C11": 273, "C12": 148, "C13": 137, "C15": 7, "C22": 276, "C23": 134, "C25": -10, "C33": 220, "C35": 2, "C44": 71, "C46": -10, "C55": 70, "C66": 61}, "band_gap_eV": {"r²SCAN": 1.79, "HSE06": 3.03, "PBEsol": 1.14}, "gap_under_pressure_meV_per_GPa": {"r²SCAN": 19.7, "HSE06": 23.1, "PBEsol": 20.7}}, "lowest_form": {"charge": 3, "net_spin_μB": 0, "structure_in_r²SCAN": {"point_group_within_0.1_Å": "m", "in_words": "One As lies between the sites, with 4 O at 1.77 to 1.99 Å and 1 In at 2.44 Å. One In lies between the sites, with 4 O at 2.05 to 2.10 Å, 1 As at 2.44 Å and 2 Zn at 2.85 to 2.86 Å. A site of In, which in the perfect crystal has 6 neighbours at a mean 2.19 Å, is empty, with 6 O at 2.22 to 2.41 Å from its middle. The host's other largest moves are O by 0.43 Å, Zn by 0.31 Å and Zn by 0.30 Å.", "nearest_atoms_Å": ["In 0.02 -0.01 1.24", "As 0.00 0.01 -1.20", "O 0.10 0.01 -2.98", "O -0.99 -1.59 -1.23", "O -0.99 1.61 -1.23", "O 1.99 -0.01 -1.28", "O -0.14 0.00 3.28", "O 1.04 1.81 1.13", "O 1.04 -1.82 1.13", "O -2.09 0.00 1.20", "Zn 1.01 1.81 3.19", "Zn 1.02 -1.82 3.20", "Zn -1.06 1.81 -3.25"]}, "Bader_charges_and_volumes_in_r²SCAN": "As +1.83 e and 10.5 Å³; In +1.73 e and 12.6 Å³; the perfect host's Ga +1.97 e and 8.1 Å³; the perfect host's In +1.96 e and 11.7 Å³; the perfect host's O -1.32 e and 13.0 Å³; the perfect host's Zn +1.34 e and 9.9 Å³", "elastic_dipole_eV": {"r²SCAN": [25.1, 16.0, 49.6, 0.0, -0.3, 0.0], "HSE06": [23.3, 14.0, 47.5, 0.0, 1.0, 0.0], "PBEsol": [23.9, 15.6, 47.8, 0.0, -0.3, 0.0]}, "relaxation_volume_Å3": {"r²SCAN": 31.3, "HSE06": 31.6, "PBEsol": 30.8}, "relaxation_volume_with_the_Fermi_level_at_the_conduction_band_Å3": {"r²SCAN": 40.8, "HSE06": 42.7, "PBEsol": 40.8}}, "saddle": {"charge": 3, "net_spin_μB": 0, "structure_in_r²SCAN": {"point_group_within_0.1_Å": "1", "in_words": "One As lies between the sites, with 2 O at 1.82 to 1.83 Å, 1 O at 1.99 Å and 1 In at 2.61 Å. The host's other largest moves are In by 0.93 Å, O by 0.76 Å, In by 0.58 Å and O by 0.55 Å.", "nearest_atoms_Å": ["As 0.00 0.00 0.00", "O -1.05 1.47 0.19", "O 1.57 0.93 -0.08", "O -0.40 0.32 -1.92", "In 0.71 -1.60 -1.94", "In 0.69 2.27 -1.64", "O 0.61 2.06 -3.95"]}, "Bader_charges_and_volumes_in_r²SCAN": "As +1.69 e and 11.0 Å³", "elastic_dipole_eV": {"r²SCAN": [30.8, 20.1, 44.7, -0.3, -1.7, 2.7], "HSE06": [30.6, 19.2, 43.4, -0.4, -0.7, 2.8], "PBEsol": [28.7, 18.4, 42.7, 0.1, -1.5, 2.3]}, "relaxation_volume_Å3": {"r²SCAN": 31.5, "HSE06": 32.4, "PBEsol": 30.6}, "relaxation_volume_with_the_Fermi_level_at_the_conduction_band_Å3": {"r²SCAN": 41.0, "HSE06": 43.5, "PBEsol": 40.6}}, "hop": {"largest_moves_between_its_ends": "As by (-0.2, 1.3, 0.5) Å and O by (-0.2, 0.8, -0.5) Å", "barrier_eV": {"r²SCAN": 1.49, "HSE06": 1.49, "PBEsol": 1.27}, "migration_dipole_eV": {"r²SCAN": [5.9, 4.3, -4.7, -0.3, -1.5, 2.7], "HSE06": [7.5, 5.4, -3.9, -0.4, -1.7, 2.8], "PBEsol": [5.0, 3.0, -4.9, 0.1, -1.2, 2.3]}, "migration_volume_Å3": {"r²SCAN": 0.4, "HSE06": 1.0, "PBEsol": 0.0}, "slopes_of_the_barrier": {"meV_per_%_of_biaxial_strain": {"(0 0 1)": {"r²SCAN": -159, "HSE06": -178, "PBEsol": -139}}, "meV_per_%_of_strain_under_uniaxial_stress": {"[1 0 0]": {"r²SCAN": -65, "HSE06": -78, "PBEsol": -62}}}, "classical_rates_with_an_assumed_prefactor_of_1e13_per_s": {"at_400_°C": {"log10_of_hops_per_s": {"r²SCAN": 1.8, "HSE06": 1.9, "PBEsol": 3.5}, "factor_at_1_GPa_of_pressure": {"r²SCAN": 0.95, "HSE06": 0.9, "PBEsol": 1.0}, "range_of_the_methods_in_decades": 1.7}}}, "agreement_of_the_methods": "Each of the defect's volumes and slopes has 3 methods. Of the 7 that aren't close to zero, they differ on the sign of 1 (the migration volume), and their range is a median 7% of the largest size.", "series_in_r²SCAN": {"hydrostatic_pressure": {"volume_change_%": [-1.5, 0.0, 1.5], "pressure_GPa": [2.74, 0.0, -2.53], "lowest_form": {"mean_distance_from_As_to_its_3_nearest_O_Å": [1.841, 1.845, 1.848]}, "saddle": {"mean_distance_from_As_to_its_3_nearest_O_Å": [1.878, 1.876, 1.874]}, "barrier_eV": [1.496, 1.495, 1.482]}, "biaxial_strain_on_(0 0 1)": {"strain_%": [-2.0, -1.0, 0.0, 1.0, 2.0], "stress_GPa": [-5.51, -2.65, 0.0, 2.46, 4.73], "volume_change_per_unit_strain": 0.77, "lowest_form": {"mean_distance_from_As_to_its_3_nearest_O_Å": [1.849, 1.848, 1.845, 1.834, 1.796]}, "saddle": {"mean_distance_from_As_to_its_3_nearest_O_Å": [1.896, 1.884, 1.876, 1.87, 1.864]}, "barrier_eV": [1.805, 1.652, 1.495, 1.337, 1.191]}, "uniaxial_stress_along_[1 0 0]": {"strain_%": [-1.0, 0.0, 1.0], "stress_GPa": [-1.65, 0.0, 1.64], "volume_change_per_unit_strain": 0.25, "lowest_form": {"mean_distance_from_As_to_its_3_nearest_O_Å": [1.853, 1.845, 1.832]}, "saddle": {"mean_distance_from_As_to_its_3_nearest_O_Å": [1.875, 1.876, 1.878]}, "barrier_eV": [1.563, 1.495, 1.433]}}, "run_times": ["r²SCAN relaxation and search for lower states of the perfect supercell, in the DFT code (168 atoms): 88 s on 16 vCPUs (AMD EPYC).", "r²SCAN relaxation and search for lower states, in the DFT code (169 atoms): 86 s on 16 vCPUs (AMD EPYC).", "r²SCAN relaxations and searches for lower states under strain of the perfect supercell, in the DFT code, 3 runs (168 atoms): 141 to 273 s each on 16 vCPUs (AMD EPYC).", "r²SCAN relaxations and searches for lower states under strain, in the DFT code (169 atoms): 806 s on 16 vCPUs (AMD EPYC).", "r²SCAN saddle search and search for lower states, in the DFT code (169 atoms): 565 s on 16 vCPUs (AMD EPYC).", "r²SCAN saddle searches and searches for lower states under strain, in the DFT code (169 atoms): 780 s on 16 vCPUs (AMD EPYC).", "HSE06 relaxation and search for lower states of the perfect supercell, in the DFT code (168 atoms): 39 s on one H100.", "HSE06 relaxation and search for lower states, in the DFT code (169 atoms): 36 s on one H200.", "HSE06 saddle search and search for lower states, in the DFT code (169 atoms): 39 s on one H200.", "PBEsol relaxation and search for lower states of the perfect supercell, in the DFT code (168 atoms): 95 s on 8 vCPUs (AMD EPYC).", "PBEsol relaxation and search for lower states, in the DFT code (169 atoms): 130 s on 8 vCPUs (AMD EPYC).", "PBEsol saddle search and search for lower states, in the DFT code (169 atoms): 163 s on 8 vCPUs (AMD EPYC)."]}